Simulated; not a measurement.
{"formula": "Ba2P2O7", "space_group": "Pnma", "property": "band gap under pressure", "method": {"name": "r²SCAN, from cells of slightly less and more volume with the shape and atoms relaxed, at 0 K", "program": "dft", "known_error": "In our tests of r²SCAN on nine mostly stiff crystals without moments, the gap's dE/d ln V was on average 1.0 eV from the measured one and its dE/dP 7 meV per GPa, though a soft crystal's error per GPa can be many times that."}, "notes": ["The remaining notes are on the crystal's structure and ground state.", "The gap in r²SCAN is typically 20 to 30% too narrow, by our tests."], "caution": "The crystal's structure or ground state is in some doubt; see the notes after the results.", "values": {"gap_slope_with_pressure_meV_per_GPa": 63.8, "gap_slope_with_log_volume_eV": -3.74, "least_direct_gap_slope_with_log_volume_eV": -3.74, "hydrostatic_bulk_modulus_GPa": 58.6}, "structure": {"cell": {"a": 9.314, "b": 5.622, "c": 13.87}, "sites": [["Ba", "4c", 0.1389, 0.25, 0.0826], ["Ba", "4c", 0.1582, 0.25, 0.7545], ["P", "4c", 0.0472, 0.25, 0.3147], ["P", "4c", 0.2814, 0.25, 0.4569], ["O", "4c", 0.1173, 0.25, 0.4213], ["O", "4c", 0.2736, 0.25, 0.5666], ["O", "4c", 0.3865, 0.25, 0.1687], ["O", "8d", 0.0963, 0.0258, 0.2623], ["O", "8d", 0.1443, 0.5266, 0.919]], "relaxed_in": "r²SCAN", "starting_structure": "a measured one from the Crystallography Open Database"}, "ground_state": {"method": "r²SCAN", "program": "dft", "energy_above_hull_meV_per_atom": 0, "band_gap_eV": 5.9, "magnetic_order": "none"}, "notes_on_the_results": {"notes": ["With 2% less and more volume (steps of 0.02 in ln V), and the shape and atoms relaxed, the pressure changes by +1.23 and −1.12 GPa, which is a bulk modulus of 58.6 GPa. Each 1% of volume changes a by 0.27%, b by 0.33% and c by 0.40%.", "The r²SCAN gap changes by +74 meV when squeezed and by −76 meV when stretched, so dE/d ln V is −3.74 eV and dE/dP is 63.8 meV per GPa.", "The gap stays direct, so the least direct gap has nearly the same slope.", "The remaining notes are on the crystal's structure and ground state.", "Learned potentials relaxed some other structures of this formula and put them higher, and DFT didn't calculate them, so one may still be lower."]}, "run_times": {"this_property": ["r²SCAN relaxation in a fixed cell, 6 runs (44 atoms, 60 k-points): from 28 s (2 steps) to 69 s (6 steps) on 16 vCPUs (AMD EPYC), summing to 5.2 min.", "r²SCAN single point with band energies, 3 runs (44 atoms, 16 k-points): from 23 s (bands at 27 k-points) to 41 s (bands at 68 k-points) on 16 vCPUs (AMD EPYC), summing to 87 s.", "Together these used 1.8 vCPU-hours."]}}